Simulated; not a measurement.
{"formula": "KYCrCl6", "space_group": "C2/c", "property": "Bader charges", "method": {"name": "r²SCAN+U+rVV10 (U = 1 eV on Cr), with Bader's analysis of the density", "program": "our DFT code", "known_error": "In our tests on over 100 crystals, our DFT code's and VASP's mean charges of an element differed by 0.01 e in the median, and by about 0.3 e at most, in perchlorates, where our DFT code's match a calculation with all the electrons."}, "notes": ["A Bader charge is not an oxidation state: in a salt it's usually smaller, and in an alloy it also counts how the atoms share the space.", "Our own script averages the atoms' charges, and gives any maximum of the density on a bond between two like atoms of a non-metal or metalloid to those atoms.", "The remaining notes are on the crystal's structure and ground state.", "In our tests on five chlorides and bromides, the gap in r²SCAN with a U was up to 1.5 eV too narrow.", "r²SCAN+U+rVV10 can choose the wrong magnetic order, or give one to a crystal that really has none.", "With a U, an order of the d orbitals can distort a crystal far more than it really does."], "caution": "The crystal's structure or ground state is in some doubt; see the notes after the results.", "values": {"mean_charges_e": {"K": 0.88, "Y": 2.18, "Cr": 1.4, "Cl": -0.74}, "mean_basin_volumes_Å3": {"K": 21.7, "Y": 13.9, "Cr": 11.6, "Cl": 34.1}}, "structure": {"cell": {"a": 6.854, "b": 11.263, "c": 13.393, "beta": 92.72}, "sites": [["K", "4a", 0, 0, 0], ["Y", "4e", 0, 0.3332, 0.25], ["Cr", "4e", 0, 0.6728, 0.25], ["Cl", "8f", 0.1287, 0.4816, 0.8595], ["Cl", "8f", 0.1742, 0.1785, 0.8515], ["Cl", "8f", 0.1844, 0.1888, 0.3701]], "relaxed_in": "r²SCAN+U+rVV10 (U = 1 eV on Cr)", "starting_structure": "a calculated one from the Alexandria database"}, "ground_state": {"method": "r²SCAN+U+rVV10", "program": "our DFT code", "energy_above_hull_meV_per_atom": 33, "magnetic_order": "ferromagnetic", "kind_of_order_is_decided_in_this_method": false}, "notes_on_the_results": {"notes": ["The basins leave out 2% of the cell, where the density is under 0.001 electrons per bohr³.", "The remaining notes are on the crystal's structure and ground state.", "The crystal's relaxation began in space group P-31c with 18 atoms in the primitive cell, and didn't keep that symmetry.", "The magnetic order is undecided, since the lowest states are too close to rank with confidence."]}, "run_times": {"this_property": ["Our DFT code, r²SCAN+U+rVV10 single point with Bader charges (18 atoms, 96 k-points, spin-polarised): 29 s on 16 vCPUs (AMD EPYC)."]}}